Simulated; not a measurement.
{"formula": "NbFe3Ga2", "space_group": "C2/m", "property": "altermagnetism and spin splitting", "method": {"name": "r²SCAN", "program": "dft", "known_error": "Its classing of a given order agreed with a second analysis for all 137 antiferromagnets in our tests, so it is as sure as the calculated order and structure."}, "notes": ["The remaining notes are on the crystal's structure and ground state.", "r²SCAN puts the magnetic metals Cr, Fe and Co too low in energy beside many of their compounds, so one that has been made can seem unstable, most of all where that element is among its competing phases.", "r²SCAN can give a metal moments that are too large, or that the real one lacks, and can choose the wrong order."], "caution": "The crystal's structure or ground state is in some doubt; see the notes after the results.", "values": {"is_altermagnet": false, "largest_spin_moment_within_a_sphere_μB": 2.52}, "structure": {"cell": {"a": 7.231, "b": 4.295, "c": 10.352, "beta": 93.11}, "sites": [["Nb", "4i", 0.3409, 0, 0.1676], ["Fe", "4i", 0.0121, 0, 0.2575], ["Fe", "4i", 0.3289, 0, 0.9187], ["Fe", "4i", 0.3513, 0, 0.4301], ["Ga", "2a", 0, 0, 0], ["Ga", "2c", 0, 0, 0.5], ["Ga", "4i", 0.3175, 0, 0.6766]], "relaxed_in": "r²SCAN", "starting_structure": "a calculated one from the Alexandria database"}, "ground_state": {"method": "r²SCAN", "program": "dft", "energy_above_hull_meV_per_atom": 133, "magnetic_order": "antiferromagnetic"}, "notes_on_the_results": {"notes": ["In the calculated order, spins are parallel out to 2.53 Å, and opposed in all of the Fe2–Fe2 pairs at 2.92 Å and in all of the Fe1–Fe3 pairs at 2.96 Å. An element's sites are numbered as they come in the structure. The real crystal's pattern can be another.", "It isn't an altermagnet, since a translation takes one spin's atoms to the other's, which makes the two spins' bands the same at every k-point. None of the orders that were searched is one.", "The remaining notes are on the crystal's structure and ground state.", "The crystal's relaxation began in space group P-3m1 with 12 atoms in the primitive cell, and didn't keep that symmetry.", "Against the structure on which the magnetic orders were first compared, the lowest one's relaxation strains the crystal by up to 3.6% and shifts atoms by up to 0.14 Å."]}}